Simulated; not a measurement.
{"material": "AgCuO2", "space_group": "C2/m (12)", "method": "Plane-wave PAW DFT in our DFT code, on a perfect, fully ordered crystal, which may really be disordered, or stable only at another pressure or temperature. The main method, r²SCAN, relaxed it at 0 K within its space group, and searched its primitive cell for a lower electronic or magnetic state. Its Fermi surface is in r²SCAN, PBEsol, LAK (the meta-GGA of Lebeda, Aschebrock and Kümmel), HSE06 and r²SCAN with spin–orbit coupling, all from that structure and any moments, with no further search. Spin–orbit coupling is left out unless it's named. The interpolated bands were cut into sheets at a row of energies, for a thermal mean at 295 K, and Chambers's formula was summed over the electrons' semiclassical orbits on them, without magnetic breakdown. Except in any section on phonons, the scattering isn't calculated. Every state is assumed to have either the same mean free path λ or the same relaxation time, whose size then cancels from the weak-field Hall coefficient. The Hall tensors for assumed scattering in r²SCAN, PBEsol and r²SCAN with spin–orbit coupling, at 295 K, and any bands' parts of them, come instead from further runs, in which our own code summed the weak-field limit of Chambers's formula over the sheets' triangles, with no orbits. Those sheets were cut at the usual accuracy.", "definitions": "The Hall tensor R is that of E = (R B) × J, and is negative for electrons. Its mean is a third of its trace. The Hall density is 1/|eR|, from that mean, and counts the carriers only for a single round pocket. ρλ is the resistivity times an equal path, and its mean is that of the mean conductivity. The Hall mobility is the size of the mean R over the mean resistivity, so in an anisotropic metal it mixes directions. It's left out where the anisotropy is extreme, or puts it above the mobility for every choice of axes. The ballistic conductance is per area of the named plane. x lies along a, y in the plane of a and b, and z at right angles to both.", "tests": "Our tests, as shares of a Hall tensor's largest component (or of 0.5e-10 m³/C, if that is more), for assumed scattering: in the main method, finer meshes and sheets moved about 4,000 metals' tensors at 0 K by a median 0.3%, about one in 100 by over 10%, and the worst by 56%. Our own sum over the triangles stands in for the orbits where the usual sheets failed, where ρλ differs over tenfold between directions, or where the tensors at 0 and 295 K lie very far apart. In PBEsol, VASP with BoltzTraP2 repeated 131 cells of up to 8 atoms within a median 2.5% for equal paths and 5% for equal times, though a tenth were over about 20% off, and the worst 73%. The finer settings moved the mean transverse magnetoresistance at 100 T nm by a median 0.3% of itself and up to 20%, where it's over 0.001%. HSE06's k-mesh is twice as coarse as the others', and neither it nor the phonons' meshes were tested.", "lab_check": "Our Hall coefficients missed their lab check, which was fixed beforehand for equal paths. In 15 nonmagnetic compounds at room temperature, two of them silicides and none an aluminide, the main method's differed from the measured ones by a median 59%, with one sign wrong, and 5 of 14 elements' signs were wrong too. For equal times the compounds' differed by 57%, with no sign wrong. With the phonons' own scattering they differed by 39%, with no sign wrong, in the 14 that gave a value. Most of the measurements are of films or were read off figures, and three doubtful ones were left out. Other studies of three of our worst misses, which we looked for only afterwards, differ from those used by up to tenfold and lie nearer to ours, so these figures may overstate our errors up to twofold.", "doubts": ["Some of these results are doubtful; see the notes after them."], "with_the_phonons'_scattering": {"method": "The linearised Boltzmann equation was solved at 295 K, at each functional's own 0 K lattice and without spin–orbit coupling, with harmonic phonons and their couplings from density-functional perturbation theory. It leaves out thermal expansion, anharmonicity, defects and all other scattering. The mean free path is ρλ over the resistivity, averaged over three axes.", "no_result": {"r²SCAN": "Its harmonic phonons have imaginary modes, of up to 1.1i meV, beside which the scattering has no converged value.", "PBEsol": "Its harmonic phonons have imaginary modes, of up to 1.6i meV, beside which the scattering has no converged value.", "RPBE": "It passed its time limit."}}, "Hall_coefficient_at_295_K_for_assumed_scattering_1e-10_m3_C": {"r²SCAN": {"equal_mean_free_paths": {"xx": -26.9, "xz": 91.6, "yy": -29.0, "zx": 151.0, "zz": -8.96, "mean": -21.6}, "equal_relaxation_times": {"xx": -44.5, "xz": 77.2, "yy": -25.7, "zx": 134.0, "zz": -18.4, "mean": -29.5}}, "PBEsol": {"equal_mean_free_paths": {"xx": -1.73, "xz": 15.3, "yy": -6.99, "zx": 31.1, "zz": -5.9, "mean": -4.88}, "equal_relaxation_times": {"xx": -2.59, "xz": 13.8, "yy": -3.23, "zx": 29.3, "zz": -2.76, "mean": -2.86}}, "r²SCAN with spin–orbit coupling": {"equal_mean_free_paths": {"xx": -28.9, "xz": 94.0, "yy": -29.4, "zx": 153.0, "zz": -8.07, "mean": -22.1}, "equal_relaxation_times": {"xx": -47.0, "xz": 79.5, "yy": -26.4, "zx": 136.0, "zz": -18.1, "mean": -30.5}}}, "no_result": {"LAK": "It has a gap, or at least no Fermi surface that could be resolved at 0 K.", "HSE06": "It has a gap, or at least no Fermi surface that could be resolved at 0 K."}, "its_mean_for_equal_paths": {"sign": "All 3 methods with a value have it negative, though they share that assumption.", "range_across_methods_1e-10_m3_C": 17.2, "as_percent_of_their_mean_size": 110.0}, "from_that_mean": {"r²SCAN": {"sign": "as of electrons", "Hall_density_1e22_per_cm3": 0.288, "Hall_density_per_atom": 0.0346, "Hall_mobility_for_each_nm_of_path_cm2_V_s": 1.27}, "PBEsol": {"sign": "as of electrons", "Hall_density_1e22_per_cm3": 1.28, "Hall_density_per_atom": 0.154, "Hall_mobility_for_each_nm_of_path_cm2_V_s": 1.14}, "r²SCAN with spin–orbit coupling": {"sign": "as of electrons", "Hall_density_1e22_per_cm3": 0.282, "Hall_density_per_atom": 0.0339, "Hall_mobility_for_each_nm_of_path_cm2_V_s": 1.27}}, "by_band_in_r²SCAN_for_equal_paths": {"about": "The bands near the Fermi level, upwards in energy, but for those with next to no part. Two that a screw axis sticks together on a face of the zone count as one.", "bands": [{"percent_of_the_conductivity": 47.0, "part_of_the_mean_Hall_coefficient_1e-10_m3_C": 91.9}, {"percent_of_the_conductivity": 53.0, "part_of_the_mean_Hall_coefficient_1e-10_m3_C": -114.0}]}, "magnetoresistance": {"about": "The rise of the resistivity in a field, in % and to no finer than 0.001, for equal paths. It depends only on the field times the path. A mean is over fields and currents along x, y and z. These values have no lab check.", "transverse_mean": {"r²SCAN": {"100 T nm": 2.1, "1000 T nm": 100.0}, "PBEsol": {"100 T nm": 1.1, "1000 T nm": 54.0}, "r²SCAN with spin–orbit coupling": {"100 T nm": 2.1, "1000 T nm": 100.0}}, "longitudinal_mean": {"r²SCAN": {"100 T nm": 0.61, "1000 T nm": 17.0}, "PBEsol": {"100 T nm": 0.32, "1000 T nm": 11.0}, "r²SCAN with spin–orbit coupling": {"100 T nm": 0.6, "1000 T nm": 17.0}}, "in_r²SCAN_at_100_T_nm": {"field along x": {"current along x": 0.99, "current along y": 2.7, "current along z": 3.5}, "field along y": {"current along x": 1.3, "current along y": 0.43, "current along z": 1.3}, "field along z": {"current along x": 2.1, "current along y": 1.6, "current along z": 0.42}}}, "Fermi_surface": {"r²SCAN": {"rho_lambda_1e-16_ohm_m2": {"xx": 324.0, "xz": -48.8, "yy": 112.0, "zx": -48.8, "zz": 191.0, "mean": 171.0}, "mean_speed_1e5_m_s": 1.49, "ballistic_conductance_1e15_S_m2": {"(001)": 0.042, "(100)": 0.0362, "(010)": 0.0578, "(110)": 0.0539, "(101)": 0.0419, "(011)": 0.055, "(111)": 0.052}}, "PBEsol": {"rho_lambda_1e-16_ohm_m2": {"xx": 96.5, "xz": -19.2, "yy": 26.8, "zx": -19.2, "zz": 49.9, "mean": 42.7}, "mean_speed_1e5_m_s": 2.2, "ballistic_conductance_1e15_S_m2": {"(001)": 0.166, "(100)": 0.138, "(010)": 0.236, "(110)": 0.22, "(101)": 0.168, "(011)": 0.225, "(111)": 0.214}}, "r²SCAN with spin–orbit coupling": {"rho_lambda_1e-16_ohm_m2": {"xx": 330.0, "xz": -50.7, "yy": 115.0, "zx": -50.7, "zz": 196.0, "mean": 174.0}, "mean_speed_1e5_m_s": 1.48, "ballistic_conductance_1e15_S_m2": {"(001)": 0.0411, "(100)": 0.0355, "(010)": 0.0565, "(110)": 0.0527, "(101)": 0.0411, "(011)": 0.0538, "(111)": 0.0509}}}, "at_0_K": {"Hall_coefficient_1e-10_m3_C": {"r²SCAN": {"equal_mean_free_paths": {"xx": -148.0, "xz": 519.0, "yy": -55.0, "zx": 685.0, "zz": -8.4, "mean": -70.6}, "equal_relaxation_times": {"xx": -386.0, "xz": 493.0, "yy": -213.0, "zx": 662.0, "zz": -195.0, "mean": -265.0}}, "PBEsol": {"equal_mean_free_paths": {"xx": 1.3, "xz": 16.9, "yy": -8.27, "zx": 32.9, "zz": -5.88, "mean": -4.28}, "equal_relaxation_times": {"xx": -4.67, "xz": 15.9, "yy": -5.26, "zx": 30.0, "zz": -3.19, "mean": -4.37}}, "LAK": "It has a gap, or at least no Fermi surface that could be resolved at 0 K.", "HSE06": "It has a gap, or at least no Fermi surface that could be resolved at 0 K.", "r²SCAN with spin–orbit coupling": {"equal_mean_free_paths": {"xx": -166.0, "xz": 558.0, "yy": -63.8, "zx": 733.0, "zz": -10.5, "mean": -80.0}, "equal_relaxation_times": {"xx": -415.0, "xz": 532.0, "yy": -231.0, "zx": 712.0, "zz": -208.0, "mean": -285.0}}}, "largest_change_of_a_component_with_finer_meshes_and_sheets_in_r²SCAN": {"equal_mean_free_paths": {"1e-10_m3_C": 1.1, "percent_of_the_largest_component": 0.2}, "equal_relaxation_times": {"1e-10_m3_C": 0.91, "percent_of_the_largest_component": 0.1}}}, "copper_calculated_likewise": {"Hall_coefficient_at_295_K_1e-10_m3_C": {"with_the_phonons'_scattering": {"r²SCAN": -0.399, "PBEsol": -0.389, "RPBE": -0.477}, "equal_mean_free_paths": {"r²SCAN": -0.357, "PBEsol": -0.358, "LAK": -0.35, "HSE06": -0.375}, "equal_relaxation_times": {"r²SCAN": -0.452, "PBEsol": -0.453, "LAK": -0.444, "HSE06": -0.472}}, "transverse_magnetoresistance_at_100_T_nm_percent": {"r²SCAN": 0.027, "PBEsol": 0.027, "LAK": 0.027, "HSE06": 0.028}}, "structure_in_r²SCAN": {"conventional_cell": {"lengths_A": [6.1621, 2.7813, 5.902], "angles_deg": [90.0, 108.27, 90.0]}, "primitive_vectors_A": [[3.0811, -1.3907, 0.0], [3.0811, 1.3907, 0.0], [-1.8501, 0.0, 5.6045]], "fractional_sites": [["Ag", 0.0, 0.0, 0.0], ["Cu", 0.5, 0.5, 0.5], ["O", 0.1323, 0.1323, 0.7039], ["O", 0.8677, 0.8677, 0.2961]]}, "notes_on_the_results": {"doubts": ["In r²SCAN and r²SCAN with spin–orbit coupling its Fermi surface is small, so a slight shift of its bands or slight doping could change these values greatly.", "It has a gap, or nearly one, in LAK and HSE06, so it may be no metal. A hybrid's coarse mesh can open a false gap.", "Its lattice has imaginary harmonic phonons at 295 K in r²SCAN and PBEsol, of up to 1.6i meV. Whether the real crystal keeps this structure wasn't calculated.", "In r²SCAN its bands' parts of the mean Hall coefficient for equal paths nearly cancel, so unequal scattering could change even its sign.", "In r²SCAN its ρλ differs 3-fold between directions, so a polycrystal's Hall coefficient can lie far from this mean."]}, "run_times": ["r²SCAN relaxation of the crystal, with a search for lower electronic states, in our DFT code (4 atoms): 216 s on 32 vCPUs (AMD EPYC).", "r²SCAN Fermi sheets at 295 K, with their orbits in a magnetic field, in our DFT code (4 atoms): 46 s on 16 vCPUs (Intel Xeon).", "r²SCAN Fermi sheets at 0 K, with their orbits in a magnetic field, in our DFT code, 2 runs (4 atoms): 43 to 99 s each on 16 vCPUs (Intel Xeon).", "PBEsol Fermi sheets at 295 K, with their orbits in a magnetic field, in our DFT code (4 atoms): 33 s on 16 vCPUs (Intel Xeon).", "PBEsol Fermi sheets at 0 K, with their orbits in a magnetic field, in our DFT code (4 atoms): 23 s on 16 vCPUs (Intel Xeon).", "LAK Fermi sheets at 295 K, with their orbits in a magnetic field, in our DFT code (4 atoms): 118 s on 16 vCPUs (Intel Xeon).", "LAK Fermi sheets at 0 K, with their orbits in a magnetic field, in our DFT code (4 atoms): 40 s on 16 vCPUs (Intel Xeon).", "HSE06 Fermi sheets at 295 K, with their orbits in a magnetic field, in our DFT code (4 atoms): 137 s on 16 vCPUs (Intel Xeon).", "HSE06 Fermi sheets at 0 K, with their orbits in a magnetic field, in our DFT code (4 atoms): 60 s on 16 vCPUs (AMD EPYC).", "r²SCAN with spin–orbit coupling Fermi sheets at 295 K, with their orbits in a magnetic field, in our DFT code (4 atoms): 135 s on 16 vCPUs (Intel Xeon).", "r²SCAN with spin–orbit coupling Fermi sheets at 0 K, with their orbits in a magnetic field, in our DFT code (4 atoms): 313 s on 16 vCPUs (Intel Xeon).", "r²SCAN phonons and their Hall coefficient, in our DFT code (4 atoms): 11,422 s on 32 vCPUs (Intel Xeon).", "PBEsol relaxation of the crystal, with a search for lower electronic states, in our DFT code (4 atoms): 222 s on 32 vCPUs (Intel Xeon).", "PBEsol phonons and their Hall coefficient, in our DFT code (4 atoms): 2,673 s on 32 vCPUs (AMD EPYC).", "RPBE relaxation of the crystal, with a search for lower electronic states, in our DFT code (4 atoms): 176 s on 32 vCPUs (AMD EPYC).", "phonons and their Hall coefficient in our DFT code, with no result as it passed its time limit: 28,804 s on 32 vCPUs (Intel Xeon).", "r²SCAN Fermi sheets at 295 K, for the sum over their triangles, in our DFT code (4 atoms): 50 s on 16 vCPUs (AMD EPYC).", "PBEsol Fermi sheets at 295 K, for the sum over their triangles, in our DFT code (4 atoms): 148 s on 16 vCPUs (Intel Xeon).", "r²SCAN with spin–orbit coupling Fermi sheets at 295 K, for the sum over their triangles, in our DFT code (4 atoms): 282 s on 16 vCPUs (AMD EPYC)."]}